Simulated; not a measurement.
{"formula": "C12H8FeN4S2", "space_group": "C2/c", "property": "band gap", "method": {"name": "HSE06, without phonons or spin–orbit coupling, but for the values that name the coupling", "program": "dft", "known_error": "In our tests on eight compounds of Cr, Fe, Co or Ni without moments, HSE06's gap was always wider than the measured one, by 0.5 to 2.3 eV, about as much as it lay above plain r²SCAN's."}, "notes": ["If this gap lies between the filled and the empty d levels of Fe, HSE06 may overstate it, since in pyrite it sets such levels over 1 eV farther apart than GW does (Zhang and Jiang, 2021, Front. Chem. 9, 747972).", "Coordinates of k are in the reciprocal axes of the conventional cell."], "caution": "The crystal's structure or ground state is in some doubt; see the notes after the results.", "structure": {"cell": {"a": 10.987, "b": 11.119, "c": 10.867, "beta": 113.21}, "sites": [["Fe", "4e", 0, 0.0027, 0.25], ["C", "4e", 0, 0.4362, 0.25], ["C", "4e", 0, 0.5681, 0.25], ["C", "8f", 0.0172, 0.2417, 0.6526], ["C", "8f", 0.0212, 0.3659, 0.651], ["C", "8f", 0.0906, 0.2461, 0.2227], ["C", "8f", 0.0911, 0.3701, 0.2175], ["C", "8f", 0.1473, 0.0003, 0.0648], ["N", "4e", 0, 0.1823, 0.25], ["N", "4e", 0, 0.8221, 0.25], ["N", "8f", 0.1031, 0.0024, 0.1467], ["H", "8f", 0.0284, 0.1907, 0.5731], ["H", "8f", 0.0372, 0.4101, 0.5698], ["H", "8f", 0.1653, 0.1951, 0.2042], ["H", "8f", 0.1663, 0.4141, 0.1928], ["S", "8f", 0.1987, 0.0044, 0.4425]], "relaxed_in": "r²SCAN+rVV10", "starting_structure": "a measured one from the Crystallography Open Database"}, "values": {"band_gap_eV": 2.45, "gap_type": "direct", "valence_top_at": "zone-boundary point k = (0, 1, 0)", "conduction_bottom_at": "zone-boundary point k = (0, 1, 0)", "least_direct_gap_eV": 2.45, "band_gap_with_spin_orbit_eV": 2.45}, "ground_state": {"method": "r²SCAN+rVV10", "program": "dft", "energy_above_hull_meV_per_atom": 249, "band_gap_eV": 1.28, "magnetic_order": "none"}, "notes_on_the_results": {"notes": ["Spin–orbit coupling doesn't change the gap in r²SCAN on this structure, and so is taken not to change HSE06's.", "The remaining notes are on the crystal's structure and ground state.", "Its volume ends 11% smaller than in the measured structure from which it began. The calculation leaves out thermal and zero-point expansion.", "An atom of Fe has a shortest bond of 1.88 Å, against 2.11 in the starting structure. So it may have ended in a lower spin state than the real crystal's, and then the structure, moments and gap aren't the real one's."]}, "run_times": {"this_property": ["HSE06 single point with band energies (54 atoms, 30 k-points, bands at 7 k-points): 1.9 min on 32 vCPUs (AMD EPYC).", "r²SCAN single point, 2 runs (54 atoms): 10 s (18 k-points) and 15 s (64 k-points) on 16 vCPUs (AMD EPYC).", "r²SCAN single point with band energies, 4 runs (54 atoms, 18 k-points): from 9 s (bands at 10 k-points) to 27 s (bands at 51 k-points) on 16 vCPUs (AMD EPYC), summing to 79 s.", "r²SCAN+SOC single point with band energies (54 atoms, 18 k-points, with a search for the band edges over many further k-points): 39 s on 16 vCPUs (AMD EPYC).", "Together these used 99 vCPU-minutes.", "Of these, the runs added for a study of the band edges with spin–orbit coupling (methods run: r²SCAN, r²SCAN+SOC) used 38 vCPU-minutes.", "A calculation may also rest on runs that weren't added for it."]}}